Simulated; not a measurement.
{"formula": "Rb4La3NpSe8", "space_group": "R-3m", "property": "refractive index and optical absorption", "method": {"name": "r²SCAN+rVV10 by independent particles, moved to HSE06's gap, without excitons, local fields, phonons or spin–orbit coupling", "program": "dft", "known_error": "We have no test on magnets, and in our tests on 54 other crystals with direct gaps over 1.2 eV, it missed the refractive index measured below the gap by 3% on average."}, "notes": ["Spin–orbit coupling, which is left out, splits a partly filled f shell, and may change the gap and this spectrum markedly.", "The onsets share the error of HSE06's gap. We have no test on such magnets, and in our tests on four magnetic dioxides of actinides HSE06 missed the measured gap by 0.3 eV on average.", "The remaining notes are on the crystal's structure and ground state.", "A partly filled 5f shell has several states in r²SCAN, and a calculation can end in one that is up to 0.1 eV per atom above the lowest, with another gap and another ranking of the magnetic orders.", "The ground state's moments on neptunium are the spins alone, without the orbital moments that spin–orbit coupling brings. The real moments on neptunium, and their order, may be quite different, or they may vanish.", "r²SCAN puts the filled 5f levels of neptunium too high and the empty ones too low, so the real gap may be much wider than r²SCAN's.", "With spin–orbit coupling a gap in r²SCAN+rVV10 is usually too narrow, so it needn't be nearer the real one than the gap without.", "r²SCAN+rVV10 can choose the wrong magnetic order, or give one to a crystal that really has none."], "caution": "Some of these results are doubtful; see the notes after them.", "values": {"refractive_index_at_long_wavelengths": 2.23, "electronic_permittivity": 4.97, "refractive_index_at_589_nm": 2.45, "refractive_index_at_589_nm_by_polarisation": {"across c": 2.55, "along c": 2.22}, "birefringence_at_long_wavelengths": 0.163, "birefringence_at_589_nm": 0.334, "abbe_number": null, "onset_of_direct_absorption_at_1_per_μm_eV": 2.17, "onset_above_band_gap_eV": 0.1, "onset_of_direct_absorption_at_10_per_μm_eV": 3.85, "direct_absorption_at_589_nm_per_μm": 0.42, "efficiency_of_an_ideal_solar_cell_0.5_μm_thick_by_direct_absorption_percent": 18.2}, "structure": {"cell": {"a": 8.83, "c": 23.628}, "sites": [["Rb", "3a", 0, 0, 0], ["Rb", "9e", 0.5, 0, 0], ["La", "9d", 0.5, 0, 0.5], ["Np", "3b", 0, 0, 0.5], ["Se", "6c", 0, 0, 0.2353], ["Se", "18h", 0.1643, 0.8357, 0.5677]], "relaxed_in": "r²SCAN+rVV10", "starting_structure": "a calculated one from the Alexandria database"}, "ground_state": {"method": "r²SCAN+rVV10", "program": "dft", "energy_above_hull_meV_per_atom": 1, "magnetic_order": "ferromagnetic", "kind_of_order_is_decided_in_this_method": false}, "notes_on_the_results": {"notes": ["Every transition is moved up by 0.82 eV, which makes the least direct gap 2.07 eV, as in HSE06. That is also its band gap. The calculated cell is nearly 4 copies of a smaller one, whose bands it folds together, so the least direct gap here may be an indirect gap of that smaller cell.", "The transition across r²SCAN+rVV10's least direct gap, at Γ in this cell's folded zone, is weak: its Kane energy 2|p|²/m is 0.39 eV, as a mean over polarisations (0.58 across c and 0.00 along c). That is summed over the 2 transitions within about 0.03 eV of the lowest. The first transition at that point whose mean Kane energy is 1 eV or more lies 1.23 eV higher.", "Some polarisation reaches 1 per μm at 2.13 eV, and at 3.36 eV all of them do, a spread of 1.23 eV. By axis, it is first reached at 2.13 eV across c and 3.36 eV along c.", "Up to 9 eV, the mean ε₂, smoothed by 0.1 eV, has peaks of 1.1 at 2.8 eV, 6.5 at 5.1 eV and 7.2 at 7.1 eV.", "Light of 589 nm lies above the direct gap, so the index there is the real part of a complex one, which we haven't tested and which can change fast with the wavelength. The mean index rises by 0.1179 from 656 to 486 nm, for an Abbe number of 12.3, which doesn't count, since the crystal absorbs at or near those wavelengths.", "Sunlight (AM1.5G) offers 13.1 mA/cm² above the band gap of 2.07 eV, of which a film 500 nm thick on a mirror, with no reflection at its front, absorbs 11.2. With only the radiative loss of a perfect absorber with that gap, a film's efficiency would be 18.2%.", "In a magnet one shift for all transitions is crude, and those within an ion's own shell, which colour many such crystals, are missing. With Np, spin–orbit coupling could lower the edge by anything from almost nothing to about 1.2 eV, and no value from this spectrum is corrected for that. If p, d or f levels of Np form a band edge, spin–orbit coupling mixes them, which can brighten a weak or forbidden transition, though not one that parity forbids, and can shrink the spread between polarisations. r²SCAN+rVV10 misplaces the f levels of La and Np, so the transitions from or to them are unreliable.", "The remaining notes are on the crystal's structure and ground state.", "The magnetic order is undecided, since the lowest states are too close to rank with confidence.", "The gap depends on the order: in r²SCAN+rVV10 and on the same k-points, another state, with opposed spins and no net moment, has a gap that is 0.09 eV wider."]}, "run_times": {"this_property": ["HSE06 single point with band energies (16 atoms, 16 k-points, bands at 2 k-points, spin-polarised): 6.2 min on 16 vCPUs (Intel Xeon).", "HSE06 single point with band energies (16 atoms, 16 k-points, bands at 2 k-points, spin-polarised): 3.9 min on 32 vCPUs (Intel Xeon).", "PBEsol+U single point, 2 runs (16 atoms, 9 k-points, spin-polarised): 22 to 49 s each on 4 vCPUs (Intel Xeon).", "PBEsol+U search for the lowest filling of the orbitals (16 atoms, 9 k-points, spin-polarised, light settings): 48 s on 4 vCPUs (Intel Xeon).", "r²SCAN+rVV10 single point with independent-particle optics, 2 runs (16 atoms, 256 k-points, spin-polarised): 56 s (1 k-point for the optics, 75 empty bands) and 29 min (140 empty bands, k·p interpolation between the k-points) on 16 vCPUs (AMD EPYC).", "Together these used 12 vCPU-hours."]}}